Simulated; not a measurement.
{"formula": "TiNi10B3", "space_group": "Fm-3m", "property": "electric field gradients and quadrupole couplings", "method": {"name": "r²SCAN", "program": "our DFT code", "known_error": "In our tests on 74 crystals, 83 quadrupole couplings of various elements lay typically 10% from the measured ones, and within 25% four times in five, though small ones can be far off."}, "notes": ["The gradients are for atoms at rest. Vzz is the tensor's principal value of largest size. A coupling is the size of eQVzz/h, for the isotope's tabulated quadrupole moment Q (Stone, IAEA, INDC(NDS)-0833, 2021). A site's number counts its element's sites in the structure's order."], "caution": "Some of these results are doubtful; see the notes after them.", "values": {"sites": {"Ti": {"Vzz_1e21_V_per_m2": 0.0}, "Ni1": {"Vzz_1e21_V_per_m2": 4.73, "asymmetry": 0.0, "isotope": "61Ni", "quadrupole_coupling_size_MHz": 18.5, "highest_NQR_line_MHz": 9.26}, "Ni2": {"Vzz_1e21_V_per_m2": -2.18, "asymmetry": 0.53, "isotope": "61Ni", "quadrupole_coupling_size_MHz": 8.54, "highest_NQR_line_MHz": 4.47}, "B": {"Vzz_1e21_V_per_m2": 0.04, "asymmetry": 0.0, "Vzz_axis": "along ⟨100⟩", "isotope": "11B", "quadrupole_coupling_size_MHz": 0.043, "highest_NQR_line_MHz": 0.022}}}, "structure": {"cell": {"a": 10.356}, "sites": [["Ti", "8c", 0.25, 0.25, 0.25], ["Ni", "32f", 0.3826, 0.3826, 0.3826], ["Ni", "48h", 0, 0.1688, 0.1688], ["B", "24e", 0.2688, 0, 0]], "relaxed_in": "r²SCAN", "starting_structure": "a calculated one from the Alexandria database"}, "ground_state": {"method": "r²SCAN", "program": "our DFT code", "energy_above_hull_meV_per_atom": 40, "magnetic_order": "none"}, "notes_on_the_results": {"notes": ["Among the atoms of B, Vzz lies along 3 different directions.", "By Löwdin's projections, B's p orbital along the axis of Vzz holds 0.99 electrons, and the two across it 0.98 each on average. These counts move charge from anions to cations, so they compare only between sites with like neighbours, and to about 0.03 electron. In our tests an imbalance of under 0.2 electron followed the gradient poorly.", "The gradient at Ni1 and Ni2 is less sure than the known error says. In our repeats of gradients over 0.3 × 10²¹ V/m² that passed our other checks, our DFT code's and VASP's sizes differed by over a quarter at 17 of 48 sites of Ni and 12 of 44 of Ir, against 4% of all others.", "At Ni1 and Ni2, a coarser mesh of k-points may change the gradient by up to a quarter, or by 0.04 × 10²¹ V/m² where it is small."]}, "run_times": {"this_property": ["Our DFT code, r²SCAN single point with electric field gradients, 2 runs (28 atoms): 20 s (7×7×7 k-mesh) and 21 s (6×6×6 k-mesh) on 4 vCPUs (AMD EPYC).", "Our DFT code, r²SCAN single point (28 atoms, 7×7×7 k-mesh): 37 s on 4 vCPUs (AMD EPYC).", "Together these used 5.2 vCPU-minutes."]}}